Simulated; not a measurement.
{"formula": "YVO4", "space_group": "I4_1/amd", "property": "point defect", "of": {"defect": "F on O's site"}, "method": {"name": "r²SCAN supercell at one k-point, searched from several starting structures in PBEsol, corrected for its size, and set against HSE06's band edges, with the energies of the states that are stable or nearly so from a larger supercell of 96 atoms", "program": "VASP 6.6.1, with our DFT code for the band edges and the permittivity, and pydefect 0.10.1 for the correction", "known_error": "Twenty donors' levels were 0.15 eV from measured ones on average, but the seven deeper than 0.1 eV were 0.4 off and the worst 1.4; formation energies were 0.5 eV off for Schottky and Frenkel pairs, nearly all in halides, and a like calculation of neutral oxygen vacancies was 0.8 eV off; those tests had no larger supercell."}, "notes": ["Charges from +1 to −1 were calculated, in a supercell of 48 atoms whose images lie 9.5 Å apart. There, at one mean-value k-point, away from Γ, VASP relaxed ten defect structures with PBEsol, and then, with r²SCAN, the best at each charge that the defect held. A relaxation stops, often at its first step in the second functional, once it is predicted to gain under 4 meV more in the first or 8 meV in the second, and that gain is counted. One that runs out of steps may have up to 50 meV left. The size correction (after Kumagai and Oba) uses a static permittivity of 9.3 to 14.9 by axis.", "Only the nearest neighbours are listed, so longer bonds may be left out. In such a compound of V, HSE06's gap may be too wide as well as too narrow, and the levels' depths err with it. The edges' error also passes into the formation energies of charged states, and of those with a shallow or localised carrier.", "The remaining notes are on the crystal's structure and ground state.", "In our tests on thirteen oxides of pentavalent V, the gap in r²SCAN was from 13% narrower than the measured one to 30% wider, and more often wider."], "caution": "Some of these results are doubtful; see the notes after them.", "structure": {"origin_choice": 2, "cell": {"a": 7.129, "c": 6.284}, "sites": [["Y", "4a", 0, 0.75, 0.125], ["V", "4b", 0, 0.25, 0.375], ["O", "16h", 0, 0.066, 0.2014]], "relaxed_in": "r²SCAN", "starting_structure": "a measured one from the Crystallography Open Database"}, "values": {"host_band_gap_eV": 4.49, "stable_charges": [1, 0], "further_charges_may_be_stable": true, "transition_levels": [{"charges": "+1/0", "above_valence_band_eV": 3.46, "below_conduction_band_eV": 1.03}], "formation_energy_with_fermi_level_at_valence_band_top_eV": {"+1": -2.32, "0": 1.14}, "formation_energy_with_fermi_level_in_mid_gap_eV": -0.08, "growth_for_these_energies": {"favours_the_defect": "most", "chemical_potentials_from_elements_at_0_K_eV": {"F": -4.16, "O": -3.06}, "in_equilibrium_with": ["solid YF₃ from the Materials Project", "solid V₂O₃ from the Materials Project", "solid Y₃O₂F₅ (structure by analogy)"]}, "unpaired_electrons": {"+1": 0, "0": 1}, "capture_of_a_carrier": {"charge_before": 0, "captures": "hole", "zero_phonon_line_eV": 3.46, "relaxation_energy_eV": 1.08, "mean_phonon_energy_meV": 83, "huang_rhys_factor": 13.1, "classical_barrier_to_nonradiative_capture_eV": 1.3, "emission_peak_if_radiative_eV": 2.37, "emission_width_at_300_K_eV": 0.73}}, "ground_state": {"method": "r²SCAN", "program": "our DFT code", "energy_above_hull_meV_per_atom": 0, "magnetic_order": "none"}, "notes_on_the_results": {"notes": ["Aligned by the mean electrostatic potential, HSE06's valence-band top lies 0.69 eV below r²SCAN's, and its conduction-band bottom 0.50 eV above r²SCAN's, whose gap is 3.30 eV with the supercell's settings. Unless it is said below, a deep level stays put while those edges move, so its depth changes by that edge's shift.", "With r²SCAN, VASP also relaxed the states that are stable or nearly so in a larger supercell, of 96 atoms whose images lie 11.9 Å apart, and corrected them likewise. That changed their energies by −0.08 eV at +1 and +0.01 eV at 0. The results include those changes, while the structures, the relaxation that follows a capture and any other state's energy are the first cell's. Counting from the valence-band top, the first cell alone gave (+1/0) at 3.37 eV.", "At a charge of +1, it has 1 V at 1.83 Å and 2 Y at 2.35 to 2.57 Å, where O had 1 V at 1.71 Å and 2 Y at 2.30 to 2.43 Å. At a charge of 0, with one unpaired electron and 86% of the atoms' spin on one V, it has 1 V at 1.90 Å and 2 Y at 2.32 to 2.50 Å, where O had 1 V at 1.71 Å and 2 Y at 2.30 to 2.43 Å.", "At a charge of 0 the defect can capture a hole from the valence-band top, which frees 3.46 eV. The atoms then move, by 1.7 amu^½ Å in mass-weighted distance, and give 1.08 eV to phonons, so the emission peaks at 2.37 eV. Of that relaxation, 0.32 eV is the correction for the cell's size, mostly for the ions' polarisation beyond it. The motion and its forces are only those within the cell. By the forces that set off that motion, the phonons' mean energy is 83 meV, and so the Huang–Rhys factor is 13. That makes the band 0.70 eV wide at half its height in the cold, and 0.73 eV at 300 K. The two states' parabolas cross 1.3 eV up, which is the classical barrier to capture without light. Any error in HSE06's gap passes into these energies. Stiff modes rule the phonons' mean energy, so the Huang–Rhys factor is a lower bound. In our tests in GaN, this method's emission peaks were 0.15 to 0.9 eV too low.", "At a charge of −1 the extra electrons spread widely from each of the search's usual starting structures that settled in PBEsol, whose conduction band lies too low. So three distorted starting structures were relaxed again at a k-point where that band lies 0.45 eV higher. None gave a settled structure with those electrons localised in the gap. A DX centre isn't ruled out.", "With the Fermi level at the valence-band top, the formation energy is 6.71 eV at a charge of −1. By these runs that charge is never stable, and in a larger cell the defect may not keep it.", "F₂ and O₂ are taken as no richer than at 1000 K and 1 bar, and all else is at 0 K. With the Fermi level less than 2.32 eV above the valence-band top its energy is below zero, so it would form until it had pushed the Fermi level back.", "The remaining notes are on the crystal's structure and ground state.", "Only estimates put some other structures of this formula higher, so one may still be lower. They rest on stored DFT results in our DFT code's r²SCAN and our DFT code's r²SCAN+rVV10, shifted by a fit to the scale of our DFT code's r²SCAN. Only the shift depends on structures that a learned potential relaxed."]}, "run_times": {"this_property": ["Our DFT code, r²SCAN single point (12 atoms, 4×4×4 k-mesh): 3 s on 4 vCPUs (Intel Xeon 6975P-C).", "Our DFT code, HSE06 single point with band energies (12 atoms, 32 k-points, bands at 1 k-point): 10 s on 16 vCPUs (AMD EPYC 9R45).", "Our DFT code, r²SCAN single point with band energies (12 atoms, 5×5×5 k-mesh, bands at 4 k-points): 7 s on 4 vCPUs (Intel Xeon 6975P-C).", "Our DFT code, r²SCAN DFPT Γ-point phonons, permittivity and Born charges with their ground state (12 atoms, 4×4×4 k-mesh, further k-points of its own for the field's response): 44 s on 4 vCPUs (Intel Xeon).", "pydefect, finite-size charge corrections, 13 runs: 1 to 3 s each on 4 vCPUs, summing to 31 s.", "Its runs, timed or not, include those on the perfect crystal, and any on an element, but not those behind its hull of competing phases."]}}